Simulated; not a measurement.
{"title": "Electromigration: the electrons' wind on Pt as it jumps into a vacancy of Pt2Al3", "method": "Plane-wave PAW DFT, at 570 eV with a Fermi–Dirac smearing of 0.1 eV and no spin–orbit coupling, in a cell of 90 sites at the cold lattice. r²SCAN relaxed this named jump's ends, from shaken starts, and its path, by a nudged elastic band of five images that also tried three routes to the side, and searched its start and top for lower electronic states. Other routes through the crystal weren't searched here. On a spline through that band, and with no further relaxation, 21 images gave self-consistent Hamiltonians on 4×4×4 k-points, which the program projected on s, p and d orbitals on 2×2×2. The highest energy is that of a parabola through the top three. The wind is from our own script, and not from that program. It sets each Hamiltonian into the infinite crystal, solves for the scattered waves at the Fermi level (broadened by 0.06 eV) to all orders, fills them as a current would with one relaxation time for all, and sums their work on the atom and its yielding neighbours. Between images it interpolates the Hamiltonians by a cubic, and takes more points of that wherever the force peaks. PBEsol, RPBE and LAK take the same path, scaled to each one's own volume of the crystal, and start from the same spin state. This is a jump in the bulk, whereas atoms in a thin line mostly move along its boundaries and faces. LAK's energies aren't given.", "our tests": "From cells of 64 sites to ones of 108 or 125, r²SCAN's K changed by 1 to 11% for the own atoms of Al, Cu and Mo, by 9 µΩ·cm (over half of a value near zero) for Rh's, and by 40% for Ni in NiAl. From about 100 sites to twice as many, it changed by 7% for that jump and by 4% for one of Al in CuAl2. Twice as many images changed it by 2% or less for Mn in Cu and Nb in Al3Nb, by 3 and 12 µΩ·cm (17% and nearly all, of values near zero) for Ir in IrAl and Rh in RhSi, and by 6 to 48% for Co in Cu, Rh, Ir, W and Co2Si, whose electronic state seems to switch on the way. A band of 11 images changed it by at most 5% in five crooked jumps, and twice the broadening raised Mo's by 11%. On unrelaxed jumps in PBEsol, a rough second route through the program's own linear response gave the force at the top within about 15% in Cu and Al and 35% in Mo. The single relaxation time is untested, and matters most where electrons and holes nearly cancel.", "lab check": "This method missed its lab check. Against 14 firmly measured effective charges times resistivities, nearly all in noble or simple metals, the main method had the wrong sign in 1 (sodium, whose cold cell distorted), and erred by a factor of 1.7 on average, with a wrong sign counted as tenfold. Against 14 less certain ones it had the wrong sign in 4, and the factor was 3.3. In transition metals its sign was wrong in 3 of 4. Most measurements include the direct force, and laboratories differ severalfold. We found none for Ru, Mo, Rh, Ir, W or a compound.", "host": {"formula": "Pt2Al3", "structure": "space group P-3m1", "space group": "P-3m1 (164)", "a, b and c in r²SCAN, Å": [4.211, 4.211, 5.194]}, "jump": {"sites": "from the Pt site to another", "length, Å": 4.23, "in units of a, b and c": [0.33, 0.67, 0.67], "its path, in r²SCAN": "With its copies this jump leads only within layers. By itself it then carries matter only that way, so K along the jump needn't be that of the drift. The path bends 1.9 Å off the straight line. It passes through a well 0.8 eV deep, and so is really more than one hop."}, "result": {"about": "K is the current's work over the whole jump, divided by the jump's length, the charge e and the current density. It's negative where the atom is pushed along the electrons' flow, towards the anode, and K over the metal's resistivity is the wind's part of this jump's effective charge Z*. The field's direct force isn't in it. An element's measured Z* combines all the jumps that carry it through the crystal, and a solute's also has the flow of vacancies around it.", "the wind's coefficient K, in µΩ·cm, for a current along the jump": {"r²SCAN": -336, "PBEsol": -337, "RPBE": -328, "LAK": -341}, "K with the Fermi level 0.05 eV lower and higher, in r²SCAN": [-350, -328], "direction": "As calculated, with the current along the jump, the wind pushes it along the electrons' flow in each method, and their range is 4% of their mean. K's real sign may be the opposite, since this method often had the wrong sign against the few, uncertain measurements in transition metals.", "K for other currents, over the jump's length in their direction, in r²SCAN": {"along c": -223, "across c": -568}, "the size of its mean force at 10 MA/cm², in r²SCAN, eV/µm": 0.34, "the highest energy over the start, with no current, eV": {"r²SCAN": 2.65, "PBEsol": 2.54, "RPBE": 2.33}, "rates": {"about": "The common logarithm of (kT/h) exp(−E/kT), per second, for this jump once the vacancy is there, with the highest energy as E. The prefactor is assumed, so it may be a power of ten or two off. In our tests, larger cells changed such barriers by up to 7%, or by up to about 2.5 powers of ten at 105 °C.", "105 °C": {"r²SCAN": -22.4, "PBEsol": -21.0, "RPBE": -18.2}, "400 °C": {"r²SCAN": -6.7, "PBEsol": -5.9, "RPBE": -4.3}}}, "along the path, in r²SCAN": {"the atom's progress along the jump at each image, Å": [0.02, 0.17, 0.32, 0.49, 0.69, 0.89, 1.11, 1.34, 1.58, 1.82, 2.07, 2.32, 2.57, 2.83, 3.07, 3.31, 3.53, 3.73, 3.9, 4.06, 4.21], "energy at each image, eV": [0.0, 0.23, 0.76, 1.43, 2.14, 2.58, 2.64, 2.46, 2.17, 1.91, 1.8, 1.91, 2.12, 2.39, 2.63, 2.61, 2.18, 1.52, 0.84, 0.27, 0.0], "K in each stretch between images, µΩ·cm": [-7, -107, -283, -528, -715, -650, -345, -52, -130, -380, -421, -201, -97, -346, -647, -692, -513, -299, -131, -21], "its nearest atoms in r²SCAN, Å": {"at the start": ["1 Al at 2.49", "3 Al at 2.59", "1 Al at 2.61", "1 Al at 2.62", "1 Al at 2.63", "1 Al at 2.71", "1 Pt at 2.98"], "at the top": ["1 Al at 2.39", "2 Al at 2.41", "1 Al at 2.44"]}, "the whole defect's resistivity, µΩ·cm per at.%": {"by our script, with Ziman's formula, along the jump": {"at the start": 19.3, "at the middle image": 66.1}}}, "series": ["The electrons' wind on the host atoms in conductors for wiring"], "structures, in r²SCAN": {"crystal": {"primitive vectors, Å": [[4.2111, 0.0, 0.0], [-2.1056, 3.6469, 0.0], [0.0, 0.0, 5.194]], "atoms, Å": ["Al 0 0 0", "Al 0 2.4313 3.3609", "Al 2.1056 1.2156 1.8331", "Pt 0 2.4313 0.8637", "Pt 2.1056 1.2156 4.3303"], "supercell, in primitive vectors": [[0, 3, 0], [-3, 0, 0], [1, 2, 2]]}, "the jump's two sites, Å": [[0.0, 2.4313, 0.8637], [0.0, 4.8626, 4.3303]], "the atom and its nearest at the start, from its first site": ["Pt 0.001 0.011 0.022", "Al 0 -0.045 2.51", "Al 2.107 1.215 -0.874", "Al -2.106 1.216 -0.872", "Al 0 -2.428 -0.861", "Al -0.001 2.431 1.012", "Al 2.114 -1.222 0.968", "Al -2.116 -1.223 0.968", "Al 0.001 0.004 -2.691", "Pt 0 2.432 -1.709", "Pt 2.102 -1.216 -1.724", "Pt -2.103 -1.216 -1.724", "Pt -2.096 3.643 0.023", "Pt 2.099 3.644 0.022", "Pt 2.103 -1.191 3.467", "Pt -2.106 -1.191 3.466", "Pt 4.214 -0.001 -0.001", "Pt -4.213 -0.001 -0.002", "Pt 2.105 -3.647 -0.002", "Pt -2.104 -3.647 -0.002"], "the atom and its nearest at the top, from its first site": ["Pt -1.254 0.826 0.673", "Al 0.096 2.733 1.174", "Al -2.159 1.256 -1.52", "Al -0.018 -0.053 2.548", "Al -2.237 -1.375 1.048", "Pt -2.086 3.618 0.031", "Pt -4.156 0.024 0.016", "Pt 0.007 2.444 -1.72", "Pt -2.094 -1.211 -1.726", "Al -4.196 2.417 0.964", "Al -2.194 3.711 2.519", "Al -4.225 0.013 2.522", "Pt -2.143 -1.235 3.531", "Al 0.055 -0.018 -2.656", "Al 2.052 1.2 -0.944", "Al -0.002 -2.398 -0.983", "Al -2.082 1.237 4.438", "Al 2.24 -1.288 0.953", "Pt -4.254 2.464 -1.754", "Pt -4.196 2.426 3.473", "Pt 2.121 3.625 0.006"]}, "run_times": ["r²SCAN relaxation of the perfect crystal (5 atoms): 20 s on 8 vCPUs (Intel Xeon).", "r²SCAN relaxations and nudged elastic band in the DFT code (89 atoms): 29,196 s on 16 vCPUs (Intel Xeon).", "r²SCAN single points along a jump, with their models in local orbitals, in the DFT code (89 atoms): 19,993 s on 16 vCPUs (Intel Xeon Platinum 8259CL).", "PBEsol stresses of the perfect crystal, for its volume, in the DFT code (5 atoms): 37 s on 8 vCPUs (AMD EPYC).", "PBEsol single points along a jump, with their models in local orbitals, in the DFT code (89 atoms): 10,291 s on 16 vCPUs (Intel Xeon Platinum 8488C).", "RPBE stresses of the perfect crystal, for its volume, in the DFT code (5 atoms): 38 s on 8 vCPUs (AMD EPYC).", "RPBE single points along a jump, with their models in local orbitals, in the DFT code (89 atoms): 11,972 s on 16 vCPUs (Intel Xeon).", "LAK stresses of the perfect crystal, for its volume, in the DFT code (5 atoms): 61 s on 8 vCPUs (AMD EPYC).", "LAK single points along a jump, with their models in local orbitals, in the DFT code (89 atoms): 11,794 s on 16 vCPUs (Intel Xeon).", "r²SCAN residual resistivity in the DFT code (89 atoms): 231 s on 16 vCPUs (Intel Xeon)."]}